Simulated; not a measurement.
{"fragment": "CH3", "formula": "CH3", "covered_by": "Si*, 18 in the cell, or 15.6 a nm²", "face": "NiSi₂(111)", "about": "Part of a network of reactions for the thermal atomic layer deposition of NiSi2 on itself. The slab was cut from the crystal at rev-vdW-DF2's lattice (a = 5.437 Å), and is 10.9 Å thick, with its lowest 50% of atoms held and Si outermost. In rev-vdW-DF2 it had the lowest surface energy of 18 endings of 9 low-index faces that aren't polar, each in its smallest cell, at chemical potentials midway between those of the film's equilibria with its two neighbouring solids. In rev-vdW-DF2's tests of this slab with Cl, CO and an adatom, a finer k-mesh than the energies' moved an energy of adsorption by up to 0.02 eV (2.5%), a wider cell (where the site was the same) by 0.009 eV (1.1%), and more held layers by 0.01 eV (1.2%), where the percentages are of those energies' mean size.", "method": "Plane-wave PAW DFT in our DFT code. rev-vdW-DF2 made the structures and vibrations, from starts that learned potentials proposed, and r²SCAN+rVV10, optB88-vdW and RPBE are single points on those structures. optB88-vdW is close kin to rev-vdW-DF2, so their agreement shows little. RPBE has no dispersion, so it binds large fragments too weakly, to the slab and to each other. A star marks what is adsorbed. Energies are electronic, with no zero-point energy unless they say so. PET-MAD ran with D3 dispersion. The slab is Ni36Si72, with its lowest 54 atoms held, in a cell of 1.15 nm² by 30 Å, with a dipole correction. Its k-mesh is 2×2 shifted for structures and 3×3 shifted for energies, which are extrapolated from a Gaussian smearing of 0.2 eV. Each energy had a search for lower electronic states. rev-vdW-DF2's also tested for a magnet, and the other methods have spin only where it found one. In a bond or a structure the slab's atoms are marked (s) and the layer's (l), and z is from the slab's highest atom under the layer alone. Atoms count as bonded within 1.22 times the sum of their covalent radii plus 0.1 Å, and hollows of different stacking aren't told apart. Wavenumbers are with the slab held still, so by the reduced mass the stretch of a bond to one of its atoms is too low, by up to about half where that atom is much the lighter. The layer is held still too, so the stretch of a heavy atom's bond to one of its light atoms can be several times too low. The layer serves as the surface. Its atoms stay near their places in the lowest arrangement found in which all touch the slab, and none of the slab's moves by over about 1.8 Å. Each energy is taken against that layer alone. Whatever the equation names is added to the whole layer. Whether such a layer would form, or last at a process's temperature, isn't tested here.", "the_layer_alone_in_rev-vdW-DF2": {"copies_by_their_bonds": {"Si to 1 Ni and 3 Si": 9, "Si to 1 Si": 9}, "contacts_of_bonding_length_between_copies": {"Si–Si": 27}}, "known_errors": ["Against 9 binding energies of H, O and small molecules on Ru, Rh and Ir, derived from measurements, the mean absolute error was 0.33 eV (29% of the mean size) in rev-vdW-DF2, 0.49 (43%) in r²SCAN+rVV10, 0.33 (29%) in optB88-vdW and 0.29 (25%) in RPBE. In rev-vdW-DF2, all of them were too strong. RPBE's error is mostly that of NH₃ and two alkanes, which it binds too weakly or not at all. In rev-vdW-DF2, 7 differences between them of over 0.2 eV (0.61 on average) were 25% off, and 100% had the right sign. So rev-vdW-DF2 missed our pass mark (0.2 eV and 25%, with differences under 50% off and 85% right in sign). Trends between faces are barely tested. No measured case had a halogen, a precursor or a large ligand, or was on Mo or a compound.", "That check is of clean faces. Among spectators only two values were checked, water's binding among O on Ru and CO's barrier to burning among O on Rh (with 0.44 of a layer, against the measured 0.5), and the mean absolute error was 0.18 eV (20% of the mean size) in rev-vdW-DF2, 0.33 (37%) in r²SCAN+rVV10, 0.18 (21%) in optB88-vdW and 0.27 (30%) in RPBE. These are too few for a pass.", "A lower arrangement may exist. A fragment that is no step's reactant has seldom had such a start.", "Of 161 random states and tops on covered faces, a search twice as long from another seed found one lower by over 0.1 eV for 29 (18%), by 1.12 eV at most, and only a higher one for 25. It found one for 1 of the 2 that had none.", "In 14 random cases with no spin in the narrower cells, VASP's r²SCAN+rVV10 gave the saddles' heights over their two ends within 0.008 eV of this program's on average (1.0% of their mean size), and 0.04 eV at worst."], "search": "The learned potential PET-MAD relaxed 32 starts, and then 16 changes to the lowest. Another learned potential relaxed the lowest again, with more starts. DFT relaxed 2 of the proposed structures.", "reaction": "CH3(g) → CH3*", "its_energy_eV": {"covered": {"rev-vdW-DF2": -3.03, "r²SCAN+rVV10": -3.03, "optB88-vdW": -3.21, "RPBE": -2.67, "range": "0.54 eV, 18% of their mean size (0.18 eV without RPBE)", "signs": "agree"}, "clean": {"rev-vdW-DF2": -2.7, "r²SCAN+rVV10": -2.71, "optB88-vdW": -2.69, "RPBE": -2.29}}, "rise_from_the_clean_face_eV": {"rev-vdW-DF2": -0.33, "r²SCAN+rVV10": -0.32, "optB88-vdW": -0.52, "RPBE": -0.38, "range": "0.20 eV, 52% of their mean size (0.20 eV without RPBE)", "signs": "agree"}, "in_rev-vdW-DF2": {"bonded": "C to 1 Si", "bonded_on_the_clean_face": "C to 1 Si", "bonds_to_the_slab_Å": {"C1–Si(l)": [1.89]}, "own_bonds_Å": {"C1–H2": 1.1, "C1–H3": 1.1, "C1–H4": 1.1}, "bader_charge_e": -0.62, "bader_charges_e": {"C1": -0.71, "H2": 0.03, "H3": 0.03, "H4": 0.03}, "work_function_eV": {"the_layer_alone": 4.77, "with_it": 4.31}, "structure_Å": "C1 0.00 0.00 4.98; H2 -0.89 0.52 5.36; H3 0.89 0.51 5.36; H4 0.00 -1.03 5.36; Si(l) 0.00 0.00 3.09"}, "notes_on_the_results": {"doubts": ["CH3* moves an atom of the slab or the layer by 1.42 Å, so it doesn't simply lie on the face as that was cut."]}, "run_times": ["a search for a fragment's layers with the learned potential PET-MAD (129 atoms): 3,088 s on 16 vCPUs (AMD EPYC).", "anneals by molecular dynamics, and relaxations with a learned potential, and not DFT (126 atoms): 99 s on one shared H100.", "relaxations with a learned potential, and not DFT, 2 runs (126 to 130 atoms): 1 to 14 s each on one shared H100.", "rev-vdW-DF2 relaxation of a slab in our DFT code, 4 runs (126 to 130 atoms): 78 to 342 s each on 16 vCPUs (AMD EPYC, Intel Xeon).", "rev-vdW-DF2 single point on a slab in our DFT code, with a search for lower electronic states, 4 runs (126 to 130 atoms): 62 to 803 s each on 16 vCPUs (AMD EPYC, Intel Xeon).", "a search for a fragment's poses with the learned potential PET-MAD (130 atoms): 202 s on 16 vCPUs (AMD EPYC).", "r²SCAN+rVV10 single point on a slab in our DFT code, with a search for lower electronic states, 2 runs (126 to 130 atoms): 296 to 443 s each on 16 vCPUs (Intel Xeon).", "optB88-vdW single point on a slab in our DFT code, with a search for lower electronic states, 2 runs (126 to 130 atoms): 94 to 143 s each on 16 vCPUs (AMD EPYC, Intel Xeon).", "RPBE single point on a slab in our DFT code, with a search for lower electronic states, 2 runs (126 to 130 atoms): 53 to 189 s each on 16 vCPUs (AMD EPYC, Intel Xeon).", "rev-vdW-DF2 force constants of an adsorbate by finite differences in our DFT code (130 atoms): 626 s on 16 vCPUs (AMD EPYC)."]}